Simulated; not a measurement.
{"material": "amorphous Hf₅₅Ti₃₀Y₁₅ oxide", "nominal_atomic_percent": {"Hf": 18.8, "O": 65.81, "Ti": 10.26, "Y": 5.13}, "how_its_cells_were_made": "The learned potential PET-MAD-S 1.6 cooled 6 melts of about 101 atoms (starting temperature 4100 to 4400 K) at 89 to 97 K/ps, with its pressure corrected to DFT's, to 45% of their starting temperature, and then to 300 K in a few ps. VASP, in r²SCAN+rVV10 without spin, then relaxed each glass's atoms and volume at 0 K. Springs kept the hot anions from pairing. So fast a quench leaves more disorder than a real glass has, and the composition may really crystallise or unmix.", "cell": "Number 1 of 6. One cell's values scatter about the glass's.", "atoms_in_the_cell": {"Hf": 19, "O": 67, "Ti": 10, "Y": 6}, "structure": {"method": "A learned potential's quench, last relaxed in r²SCAN+rVV10 by our DFT code.", "cubic_cell_side_angstrom": 10.816, "positions_angstrom": {"Hf": [[3.22, 4.53, 4.32], [6.97, 4.18, 1.41], [10.75, 5.11, 5.69], [10.72, 8.37, 10.75], [7.1, 9.36, 0.01], [5.16, 1.94, 4.55], [1.5, 2.31, 0.59], [7.22, 0.9, 2.41], [10.44, 3.6, 3.0], [9.42, 2.62, 10.13], [1.81, 1.32, 4.35], [5.06, 7.1, 2.41], [3.67, 7.54, 10.25], [9.28, 1.32, 5.04], [4.06, 4.76, 7.64], [10.26, 0.17, 2.13], [4.07, 9.74, 4.48], [2.68, 7.62, 6.42], [7.11, 4.35, 4.46]], "O": [[4.41, 8.87, 6.45], [7.7, 2.53, 8.84], [9.41, 4.58, 9.71], [10.51, 3.7, 1.0], [7.78, 2.39, 0.68], [0.95, 1.95, 2.56], [7.95, 5.87, 0.85], [1.89, 0.42, 10.76], [7.23, 2.36, 5.03], [0.93, 3.03, 9.63], [4.57, 0.68, 8.92], [2.88, 3.06, 7.14], [7.1, 8.13, 6.85], [3.11, 4.79, 9.45], [10.4, 1.22, 0.45], [9.37, 6.23, 6.69], [2.59, 8.41, 4.53], [10.22, 1.54, 8.5], [8.06, 10.72, 4.09], [10.76, 9.73, 9.22], [7.44, 6.34, 8.77], [5.46, 0.25, 3.47], [3.55, 8.42, 1.66], [1.74, 8.87, 7.64], [0.84, 6.95, 5.91], [6.3, 8.16, 1.33], [5.08, 3.99, 5.12], [10.54, 6.63, 1.14], [5.95, 0.2, 0.77], [9.4, 9.75, 6.67], [10.64, 5.69, 3.52], [1.3, 3.86, 4.44], [5.65, 3.95, 10.79], [7.81, 10.59, 9.27], [3.64, 2.33, 0.42], [2.77, 10.72, 3.15], [7.4, 6.28, 4.96], [9.14, 1.86, 2.96], [8.43, 10.38, 1.42], [3.48, 0.68, 5.53], [9.53, 3.55, 4.97], [0.47, 1.73, 6.0], [3.64, 7.0, 8.26], [8.34, 1.2, 6.82], [5.49, 8.35, 3.99], [2.17, 4.33, 1.11], [5.62, 1.29, 6.47], [5.24, 3.12, 8.06], [5.56, 6.09, 7.13], [0.44, 9.28, 1.66], [1.74, 7.29, 10.7], [2.14, 0.85, 7.97], [8.72, 8.18, 10.58], [3.41, 2.58, 3.71], [3.25, 6.1, 3.18], [8.9, 7.86, 3.17], [0.53, 4.24, 7.35], [6.27, 2.75, 2.83], [10.42, 6.89, 9.26], [7.41, 4.27, 6.61], [4.41, 6.09, 0.64], [3.24, 9.44, 9.92], [0.03, 0.19, 4.12], [3.05, 5.57, 6.06], [8.5, 4.51, 2.86], [5.99, 5.31, 2.84], [5.64, 8.42, 9.49]], "Ti": [[7.0, 2.54, 7.11], [9.21, 6.34, 2.39], [0.99, 2.49, 7.65], [7.52, 6.12, 6.85], [3.78, 4.28, 0.25], [8.67, 6.26, 9.97], [4.02, 1.49, 7.49], [9.14, 0.07, 8.1], [5.49, 7.93, 7.69], [1.84, 10.3, 9.08]], "Y": [[7.6, 8.65, 4.71], [10.48, 8.06, 7.4], [1.66, 7.57, 2.62], [5.95, 1.91, 10.05], [3.69, 10.63, 1.06], [0.76, 5.19, 10.26]]}}, "density": {"method": "The volume that VASP's r²SCAN+rVV10 gave after the learned potential's quench.", "known_error": "It was 4% from the measured density (root mean square) in 45 oxide glasses and dense films.", "g_per_cm3": 7.19}, "thermal_conductivity": {"method": "Calculated by the harmonic theory of Allen and Feldman, in r²SCAN+rVV10 without spin, by our plane-wave PAW DFT code. That relaxed the cell's atoms again at its volume, to 0.003 eV/Å, and found its force constants by perturbation theory, at 500 eV and Γ. They were interpolated to 4×4×4 wavevectors, with the long-ranged forces of the Born charges. A mode's diffusivity sums its couplings to the others by the heat flux, and we gave that sum's delta function a Gaussian's standard deviation of 1.1 meV, which is four spacings of the lower half of the modes. The modes have Bose–Einstein statistics, and the structure is frozen at every temperature. Anharmonicity, the long free paths of sound waves, any electrons' heat and a film's interfaces are left out.", "known_error": "It usually reads low, and it failed its check on films. For about 55 bulk oxide glasses at room temperature, it gave a median 0.8 of the measured value, and 0.65 to 1.1 for eight in ten. About a quarter of those were measured as diffusivities, which we multiplied by our own heat capacities. For 19 oxide and nitride films the median was 0.8 too, but that range was 0.5 to 1.6, and it predicted the changes between one laboratory's films no better than assuming none. In–Zn and In–Ga–Zn oxides read 0.45 to 0.75, and no oxide of Hf or Zr could be checked. Other temperatures are nearly unchecked, and the cold values can be much lower still, as Si₃N₄'s was at 100 K.", "at_300_k_w_per_m_k": 0.86, "along_x_y_and_z_at_300_k_w_per_m_k": [0.892, 0.867, 0.821], "by_temperature_w_per_m_k": {"100 K": 0.409, "150 K": 0.574, "200 K": 0.7, "250 K": 0.793, "300 K": 0.86, "400 K": 0.944, "500 K": 0.991, "600 K": 1.02}}, "dielectric_response": {"method": "Perturbation theory in r²SCAN+rVV10 by our DFT code, on a shifted 2×2×2 mesh, with the ions' part from the harmonic modes at Γ. One soft mode can dominate that part in a cell.", "known_error": "These weren't themselves checked against measurements. In 356 oxide cells both constants were a median 2% above those of a method in VASP, whose static constant erred by about 25% against measured oxides. That one was 1.6 to 1.8 times too high for five of nine films with much La or Zr, and only 0.4 to 0.6 of the four highest measured constants, those of Nb₂O₅, SrTa₂O₆, LaLuO₃ and a bismuth borate.", "electronic_dielectric_constant": 4.53, "static_dielectric_constant": 22.2, "mean_born_charges_e": {"Hf": 5.12, "O": -2.52, "Ti": 4.73, "Y": 4.0}}, "run_times": ["r²SCAN+rVV10 relaxation, perturbation theory with a field and Allen–Feldman sums in our DFT code (102 atoms): 729 s on 16 vCPUs (AMD EPYC)."]}